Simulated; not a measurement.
{"formula": "SiH3F", "space_group": "P2_1/c", "property": "Bader charges", "method": {"name": "r²SCAN+rVV10, with Bader's analysis of the density", "program": "our DFT code", "known_error": "In our tests on over 100 crystals, our DFT code's and VASP's mean charges of an element differed by 0.01 e in the median, and by about 0.3 e at most, in perchlorates, where our DFT code's match a calculation with all the electrons."}, "notes": ["A Bader charge is not an oxidation state: in a salt it's usually smaller, and in an alloy it also counts how the atoms share the space.", "Our own script averages the atoms' charges, and gives any maximum of the density on a bond between two like atoms of a non-metal or metalloid to those atoms.", "The remaining notes are on the crystal's structure and ground state.", "In a crystal of molecules, the gap in r²SCAN+rVV10 was typically 35 to 45% narrower than by G₀W₀ in our tests."], "structure": {"cell": {"a": 4.568, "b": 7.35, "c": 8.329, "beta": 117.64}, "sites": [["Si", "4e", 0.1023, 0.2307, 0.4088], ["H", "4e", 0.2242, 0.0797, 0.9434], ["H", "4e", 0.2435, 0.7198, 0.2343], ["H", "4e", 0.3268, 0.1087, 0.3775], ["F", "4e", 0.1026, 0.1629, 0.5943]], "relaxed_in": "r²SCAN+rVV10", "starting_structure": "a calculated one from the Materials Project"}, "values": {"mean_charges_e": {"Si": 2.94, "H": -0.68, "F": -0.89}, "mean_basin_volumes_Å3": {"Si": 5.2, "H": 13.2, "F": 16.5}}, "ground_state": {"method": "r²SCAN+rVV10", "program": "our DFT code", "energy_above_hull_meV_per_atom": 32, "magnetic_order": "none"}, "run_times": {"this_property": ["Our DFT code, r²SCAN+rVV10 single point with Bader charges (20 atoms, 175 k-points): 9 s on 16 vCPUs (AMD EPYC)."]}}